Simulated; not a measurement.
{"formula": "Sb2S3", "space_group": "Pnma", "property": "a dopant's or impurity's charge states, levels and formation energy", "of": {"defect": "Fe on Sb's site", "site": ["Sb", "4c", 0.3524, 0.25, 0.9652]}, "series": ["Guests on Sb's site in Sb2S3 (Pnma)", "Fe on Sb's site in different crystals"], "results": {"r²SCAN+rVV10": {"method": {"name": "r²SCAN+rVV10 supercell at one k-point, searched from several starting structures in PBEsol, corrected for its size, and set against HSE06's band edges, with the energies of the states that are stable or nearly so from a larger supercell of 120 atoms at four k-points", "program": "VASP 6.6.1 for the supercells and the alignment of the band edges, and our DFT code for the host's permittivities, gap in HSE06 and competing phases, with our own scripts for the search, the relaxations and the size correction", "known_error": "As it's run here, against 45 measured levels of 3d metals on a site (19 in Si or Ge), this method was 0.21 eV off on average, or 17% of the gap (101% at worst), and mostly too high, where guessing mid-gap is 24% off. Any that it didn't find in the gap (8) count as at its edge. That missed our pass mark, since it often mistook the change from one guest to another. As it's run here, 30 levels of 3d metals were 0.19 eV from measured ones on average, or 22% of their mean depth, and mostly too high. Any that it didn't find in the gap (1) count as at its edge. The tests of the method as it's run here weren't blind: the calculation, and our rules for which values count, were refined after results on those cases had been seen, though nothing was fitted to them. With earlier builds and no larger supercell, a blind test passed our mark on 28 levels of Ti to Cu, nearly all in tetrahedral semiconductors, whose depths were 0.18 eV from measured ones on average (21% of the mean depth), though both in gaps of over 3.5 eV were 0.8 eV too high. Formation energies were checked only for 8 interstitial 3d metals in Si, and were 0.43 eV (16%) from measured ones on average, and mostly too low.", "formation_energies": "They are VASP's, all lowered by 0.02 eV, which is our DFT code's difference from it on single points at a charge of 0, each with its own elements. That is because VASP's PAW files here are lighter."}, "values": {"host_band_gap_in_HSE06_eV": 1.83, "stable_charges": [2, 1, 0, -1, -5], "further_charges_may_be_stable": true, "transition_levels": [{"charges": "+2/+1", "above_valence_band_eV": 0.12, "below_conduction_band_eV": 1.71}, {"charges": "+1/0", "above_valence_band_eV": 0.15, "below_conduction_band_eV": 1.68}, {"charges": "0/-1", "above_valence_band_eV": 1.1, "below_conduction_band_eV": 0.72}, {"charges": "-1/-5", "above_valence_band_eV": 1.56, "below_conduction_band_eV": 0.27}], "formation_energy_with_fermi_level_at_valence_band_top_eV": {"+2": 0.54, "+1": 0.66, "0": 0.81, "-1": 1.91, "-2": 3.7, "-3": 5.11, "-4": 7.0, "-5": 8.16}, "formation_energy_with_fermi_level_in_mid_gap_eV": 0.81, "growth_for_these_energies": {"favours_the_defect": "most", "chemical_potentials_from_elements_at_0_K_eV": {"Fe": -0.64, "Sb": 0.0}, "in_equilibrium_with": ["elemental Sb", "solid FeS₂ from the Materials Project"]}, "unpaired_electrons": {"+2": 3, "+1": 4, "0": 5, "-1": 4, "-5": 4}, "capture_of_a_carrier": {"check_of_the_relaxation_energy": {"method": "r²SCAN+rVV10 in VASP, on its own structures, corrected for each cell's size", "in_the_first_supercell_at_one_k_point_eV": 0.32, "in_120_atoms_with_four_k_points_eV": 0.29}, "charge_before": -1, "captures": "hole", "zero_phonon_line_eV": 1.1, "relaxation_energy_eV": 0.32, "mean_phonon_energy_meV": 26, "huang_rhys_factor": 12.1, "classical_barrier_to_nonradiative_capture_eV": 0.48, "emission_peak_if_radiative_eV": 0.78, "emission_width_at_300_K_eV": 0.32}}, "bader_charges": {"method": "Bader's partition of r²SCAN+rVV10's density in our DFT code, on VASP's structures and spins, in units of e. They are usually much smaller than formal charges.", "by_the_cell's_charge": {"+2": {"guest": 1.12, "atom_that_it_replaces": 1.28, "nearest_neighbours": [{"element": "S", "count": 5, "mean_charge": -0.69, "in_the_perfect_crystal": -0.86}]}, "+1": {"guest": 1.19, "atom_that_it_replaces": 1.28, "nearest_neighbours": [{"element": "S", "count": 5, "mean_charge": -0.77, "in_the_perfect_crystal": -0.86}]}, "0": {"guest": 1.26, "atom_that_it_replaces": 1.28, "nearest_neighbours": [{"element": "S", "count": 5, "mean_charge": -0.86, "in_the_perfect_crystal": -0.86}]}, "−1": {"guest": 1.09, "atom_that_it_replaces": 1.28, "nearest_neighbours": [{"element": "S", "count": 5, "mean_charge": -0.9, "in_the_perfect_crystal": -0.86}]}, "−5": {"guest": 1.07, "atom_that_it_replaces": 1.28, "nearest_neighbours": [{"element": "S", "count": 5, "mean_charge": -0.94, "in_the_perfect_crystal": -0.86}]}}}, "second_code": {"method": "Our DFT code repeated the stable states in r²SCAN+rVV10 as single points on VASP's structures and spins, with its own PAW files and its own energies of the elements. It then searched each for a lower electronic state, with the spin free and the atoms held. The structures, the band edges, any change in a larger supercell and any hydrogen-like estimate are taken from the first calculation, so those aren't checked.", "levels_above_valence_band": {"(+2/+1)": {"VASP_eV": 0.12, "dft_eV": 0.12, "difference_as_percent_of_the_gap": -0.2}, "(+1/0)": {"VASP_eV": 0.15, "dft_eV": 0.16, "difference_as_percent_of_the_gap": 0.6}, "(0/−1)": {"VASP_eV": 1.1, "dft_eV": 1.09, "difference_as_percent_of_the_gap": -0.4}, "(−1/−5)": {"VASP_eV": 1.56, "dft_eV": 1.57, "difference_as_percent_of_the_gap": 0.5}}, "formation_energy_from_the_elements_in_mid_gap": {"VASP_eV": 0.19, "dft_eV": 0.17, "difference_as_percent": -11.5}, "search_by_charge": {"+2": "It found no state more than 0.05 eV lower.", "+1": "It found no state more than 0.05 eV lower.", "0": "It found no state more than 0.05 eV lower.", "−1": "It found no state more than 0.05 eV lower.", "−5": "It found no state more than 0.05 eV lower."}}}, "HSE06": {"method": {"name": "HSE06 supercell at one k-point, with the atoms relaxed from where r²SCAN+rVV10 left them after a search in PBEsol, and from its own state with a further hole, and corrected for its size, with r²SCAN+rVV10's changes of energy in a larger supercell of 120 atoms at four k-points", "program": "Our DFT code, after the semilocal runs in VASP 6.6.1, with our own scripts for the search, the relaxations and the size correction", "known_error": "As it's run here, against 45 measured levels of 3d metals on a site (19 in Si or Ge), this method was 0.18 eV off on average, or 16% of the gap (101% at worst), where guessing mid-gap is 24% off. Any that it didn't find in the gap (7) count as at its edge. That missed our pass mark, since it often mistook the change from one guest to another. As it's run here, 30 levels of 3d metals were 0.18 eV from measured ones on average, or 21% of their mean depth. Any that it didn't find in the gap (5) count as at its edge. The tests of the method as it's run here weren't blind: the calculation, and our rules for which values count, were refined after results on those cases had been seen, though nothing was fitted to them."}, "values": {"host_band_gap_eV": 1.84, "stable_charges": [0, -1, -5], "further_charges_may_be_stable": true, "transition_levels": [{"charges": "0/-1", "above_valence_band_eV": 0.62, "below_conduction_band_eV": 1.22}, {"charges": "-1/-5", "above_valence_band_eV": 1.6, "below_conduction_band_eV": 0.23}]}}, "DD-RSH-CAM": {"method": {"name": "DD-RSH-CAM supercell at one k-point, with the atoms relaxed from where r²SCAN+rVV10 left them after a search in PBEsol, and corrected for its size, with r²SCAN+rVV10's changes of energy in a larger supercell of 120 atoms at four k-points", "program": "Our DFT code, after the semilocal runs in VASP 6.6.1, with our own scripts for the search, the relaxations and the size correction", "known_error": "As it's run here, against 42 measured levels of 3d metals on a site (19 in Si or Ge), this method was 0.23 eV off on average, or 19% of the gap (89% at worst), where guessing mid-gap is 24% off. Any that it didn't find in the gap (7) count as at its edge. That missed our pass mark, since it often mistook the change from one guest to another. It gave no value for 3 more. As it's run here, 27 levels of 3d metals were 0.44 eV from measured ones on average, or 51% of their mean depth. We count that as a miss. Any that it didn't find in the gap (7) count as at its edge. It gave no value for 3 more, which may be the harder ones. The tests of the method as it's run here weren't blind: the calculation, and our rules for which values count, were refined after results on those cases had been seen, though nothing was fitted to them."}, "values": {"host_band_gap_eV": 1.81, "stable_charges": [0, -1, -5], "further_charges_may_be_stable": true, "transition_levels": [{"charges": "0/-1", "below_conduction_band_eV": 1.18}, {"charges": "-1/-5", "above_valence_band_eV": 1.6, "below_conduction_band_eV": 0.21}]}}}, "formation_energy_from_the_elements_in_mid_gap": {"about": "The guest comes from its element at 0 K, and any atom that it replaces returns to its own, so no compound limits their chemical potentials. The Fermi level is in the middle of HSE06's gap, and each method has its own lowest charge there. The elements have r²SCAN's structures and magnetic orders in each method, but for weak moments and moves worth under 0.05 eV, and any change that r²SCAN found in a larger supercell is added in each, unless the notes on HSE06 say otherwise. Unless it's noted otherwise, the r²SCAN and rev-vdW-DF2 values are VASP's, shifted by our DFT code's difference from it on single points in r²SCAN. The HSE06 value comes from the same code and supercells as its levels, with no dispersion forces. The rev-vdW-DF2 value comes from single points in VASP on r²SCAN's structures and spins, at each charge within 0.5 eV of the lowest in r²SCAN. HSE06's and rev-vdW-DF2's formation energies haven't been checked against measurements. The charge in mid-gap is 0 in r²SCAN+rVV10, −1 in HSE06, 0 in rev-vdW-DF2. HSE06's value rests on elemental Fe, and a hybrid is poorly suited to a magnetic metal.", "r²SCAN+rVV10": {"program": "VASP, shifted towards our DFT code", "charge": 0, "energy_eV": 0.17}, "HSE06": {"program": "our DFT code", "charge": -1, "energy_eV": -0.71, "by_charge_with_fermi_level_at_valence_band_top_eV": {"0": -0.41, "−1": 0.2, "−5": 6.62}}, "rev-vdW-DF2": {"program": "VASP, shifted towards our DFT code", "charge": 0, "energy_eV": 0.68}, "agreement": {"on_the_sign": "they disagree", "spread_eV": 1.39, "spread_as_percent_of_the_mean_size": 267}}, "explaining_quantities": {"about": "These are for the first supercell, and the charges that came out stable, except those whose energy is only an estimate. Each functional relaxes from the last one's structure, and stops once it's predicted to gain under 8 meV more (16 in r²SCAN, after its first step), so distances may be a few hundredths of an Å off its own minimum, or still the last one's. One k-point can split bonds that should be equal, by as much as 6% for a soft centre in a narrow gap, and so a splitting of that size doesn't show a real distortion. A guest's move off its site may be false too. Orbitals are Kohn–Sham ones at the supercell's one k-point, which misses the band edges, and count from that functional's own valence-band top with no correction for the cell's charge, so they aren't transition levels. The nearest atoms needn't all be bonded.", "host_band_edges_on_r²SCAN+rVV10's_structure_with_the_mean_potentials_aligned": {"r²SCAN+rVV10": {"valence_band_top_eV": 0.0, "conduction_band_bottom_eV": 1.45}, "HSE06": {"valence_band_top_eV": -0.23, "conduction_band_bottom_eV": 1.6}}, "host_static_permittivity_in_r²SCAN_principal_values": [11.1, 76.5, 126.2], "r²SCAN+rVV10": {"moments_and_shares": "within VASP's atomic spheres", "nearest_atoms_of_the_replaced_atom_Å": {"S": [2.47, 2.68, 2.68, 2.84, 2.84]}, "by_charge": {"+2": {"nearest_atoms_Å": {"S": [2.12, 2.29, 2.29, 2.34, 2.34]}, "guest_off_its_site_Å": 0.64, "largest_move_of_a_host_atom_Å": 0.49, "the_cell's_moment_μB": 3, "moment_on_the_guest_μB": 2.49, "highest_filled_orbital": {"eV": -0.09, "percent_on_the_guest": 2}, "lowest_empty_orbital": {"eV": 0.1, "percent_on_the_guest": 32}}, "+1": {"nearest_atoms_Å": {"S": [2.24, 2.31, 2.33, 2.36, 2.37]}, "guest_off_its_site_Å": 0.65, "largest_move_of_a_host_atom_Å": 0.47, "the_cell's_moment_μB": 4, "moment_on_the_guest_μB": 3.11, "highest_filled_orbital": {"eV": -0.12, "percent_on_the_guest": 2}, "lowest_empty_orbital": {"eV": 0.2, "percent_on_the_guest": 35}}, "0": {"nearest_atoms_Å": {"S": [2.22, 2.44, 2.45, 2.5, 2.5]}, "guest_off_its_site_Å": 0.62, "largest_move_of_a_host_atom_Å": 0.38, "the_cell's_moment_μB": 5, "moment_on_the_guest_μB": 3.7, "highest_filled_orbital": {"eV": -0.15, "percent_on_the_guest": 6}, "lowest_empty_orbital": {"percent_on_the_guest": 86}}, "-1": {"nearest_atoms_Å": {"S": [2.35, 2.48, 2.49, 2.56, 2.56]}, "guest_off_its_site_Å": 0.46, "largest_move_of_a_host_atom_Å": 0.34, "the_cell's_moment_μB": 4, "moment_on_the_guest_μB": 3.43, "highest_filled_orbital": {"eV": 0.9, "percent_on_the_guest": 87}, "lowest_empty_orbital": {"eV": 1.72, "percent_on_the_guest": 48}}, "-5": {"nearest_atoms_Å": {"S": [2.37, 2.47, 2.48, 2.51, 2.57]}, "guest_off_its_site_Å": 0.49, "largest_move_of_a_host_atom_Å": 1.11, "the_cell's_moment_μB": 4, "moment_on_the_guest_μB": 3.41, "highest_filled_orbital": {"eV": 0.77, "percent_on_the_guest": 87}, "lowest_empty_orbital": {"eV": 1.75, "percent_on_the_guest": 38}}}}, "HSE06": {"moments_and_shares": "Hirshfeld's and Voronoi's, in our DFT code", "nearest_atoms_of_the_replaced_atom_Å": {"S": [2.44, 2.67, 2.67, 2.82, 2.83]}, "by_charge": {"0": {"nearest_atoms_Å": {"S": [2.23, 2.45, 2.46, 2.5, 2.5]}, "guest_off_its_site_Å": 0.61, "largest_move_of_a_host_atom_Å": 0.4, "the_cell's_moment_μB": 5, "moment_on_the_guest_μB": 3.91, "highest_filled_orbital": {"eV": -0.22, "percent_on_the_guest": 0}, "lowest_empty_orbital": {"eV": 1.75, "percent_on_the_guest": 68}}, "-1": {"nearest_atoms_Å": {"S": [2.4, 2.51, 2.52, 2.57, 2.59]}, "guest_off_its_site_Å": 0.39, "largest_move_of_a_host_atom_Å": 0.35, "the_cell's_moment_μB": 4, "moment_on_the_guest_μB": 3.6, "highest_filled_orbital": {"eV": -0.08, "percent_on_the_guest": 22}, "lowest_empty_orbital": {"eV": 2.2, "percent_on_the_guest": 1}}, "-5": {"nearest_atoms_Å": {"S": [2.42, 2.46, 2.46, 2.52, 2.59]}, "guest_off_its_site_Å": 0.45, "largest_move_of_a_host_atom_Å": 1.14, "the_cell's_moment_μB": 4, "moment_on_the_guest_μB": 3.56, "highest_filled_orbital": {"eV": 0.23, "percent_on_the_guest": 0}, "lowest_empty_orbital": {"eV": 2.2, "percent_on_the_guest": 0}}}}, "DD-RSH-CAM": {"moments_and_shares": "Hirshfeld's and Voronoi's, in our DFT code", "nearest_atoms_of_the_replaced_atom_Å": {"S": [2.44, 2.67, 2.67, 2.82, 2.83]}, "by_charge": {"0": {"nearest_atoms_Å": {"S": [2.28, 2.46, 2.47, 2.5, 2.5]}, "guest_off_its_site_Å": 0.57, "largest_move_of_a_host_atom_Å": 0.41, "the_cell's_moment_μB": 5, "moment_on_the_guest_μB": 4.23, "highest_filled_orbital": {"eV": -0.23, "percent_on_the_guest": 0}, "lowest_empty_orbital": {"eV": 2.07, "percent_on_the_guest": 15}}, "-1": {"nearest_atoms_Å": {"S": [2.45, 2.53, 2.55, 2.57, 2.6]}, "guest_off_its_site_Å": 0.34, "largest_move_of_a_host_atom_Å": 0.34, "the_cell's_moment_μB": 4, "moment_on_the_guest_μB": 3.74, "highest_filled_orbital": {"eV": -0.15, "percent_on_the_guest": 1}, "lowest_empty_orbital": {"eV": 2.18, "percent_on_the_guest": 0}}, "-5": {"nearest_atoms_Å": {"S": [2.46, 2.49, 2.49, 2.54, 2.6]}, "guest_off_its_site_Å": 0.41, "largest_move_of_a_host_atom_Å": 1.14, "the_cell's_moment_μB": 4, "moment_on_the_guest_μB": 3.72, "highest_filled_orbital": {"eV": 0.24, "percent_on_the_guest": 0}, "lowest_empty_orbital": {"eV": 2.18, "percent_on_the_guest": 0}}}}}, "structure": {"host": {"relaxed_in": "r²SCAN+rVV10", "relaxed_by": "our DFT code", "cell": {"a": 11.467, "b": 3.841, "c": 11.223}, "sites": [["Sb", "4c", 0.029, 0.25, 0.1735], ["Sb", "4c", 0.3524, 0.25, 0.9652], ["S", "4c", 0.0497, 0.25, 0.6223], ["S", "4c", 0.2047, 0.25, 0.3092], ["S", "4c", 0.3759, 0.25, 0.561]], "starting_structure": "a calculated one from the Materials Project"}, "defect_in_r²SCAN+rVV10": {"supercell_vectors_Å": [[0.0, 0.0, -11.223], [0.0, -11.467, 0.0], [-11.522, 0.0, 0.0]], "the_16_nearest_atoms_from_the_guest_by_charge_Å": {"+2": [["S", 0.0, 1.89, -0.96], ["S", 1.59, -0.98, -1.32], ["S", -1.6, -0.99, -1.3], ["S", -1.61, 0.47, 1.63], ["S", 1.64, 0.48, 1.61], ["Sb", -1.92, 2.89, 0.98], ["Sb", 1.93, 2.91, 0.96], ["Sb", 1.89, 0.87, -3.16], ["Sb", -3.75, -0.58, 0.23], ["Sb", -1.9, 0.87, -3.17], ["Sb", 3.76, -0.57, 0.22], ["S", 1.93, -3.15, 1.3], ["S", -1.95, -3.17, 1.3], ["S", -3.86, 1.7, -0.76], ["S", 3.88, 1.71, -0.78], ["S", -0.01, -0.3, -4.36]], "+1": [["S", 0.0, 2.01, -0.98], ["S", 1.59, -1.04, -1.31], ["S", -1.62, -1.05, -1.3], ["S", -1.62, 0.44, 1.65], ["S", 1.64, 0.44, 1.65], ["Sb", -1.89, 2.84, 0.92], ["Sb", 1.9, 2.85, 0.92], ["Sb", 1.87, 0.85, -3.07], ["Sb", -1.9, 0.84, -3.08], ["Sb", -3.75, -0.59, 0.24], ["Sb", 3.76, -0.59, 0.24], ["S", 1.9, -3.16, 1.31], ["S", -1.97, -3.18, 1.31], ["S", -3.86, 1.68, -0.76], ["S", 3.86, 1.68, -0.78], ["S", -0.01, -0.29, -4.33]], "0": [["S", -0.01, 2.0, -0.97], ["S", 1.7, -1.1, -1.36], ["S", -1.72, -1.11, -1.34], ["S", 1.71, 0.5, 1.75], ["S", -1.72, 0.5, 1.75], ["Sb", -1.9, 2.85, 0.94], ["Sb", 1.91, 2.85, 0.93], ["Sb", 1.88, 0.79, -3.05], ["Sb", -1.93, 0.79, -3.04], ["Sb", 3.73, -0.57, 0.24], ["Sb", -3.74, -0.57, 0.24], ["S", 1.87, -3.14, 1.31], ["S", -2.0, -3.16, 1.31], ["S", 3.85, 1.7, -0.77], ["S", -3.87, 1.69, -0.77], ["S", -0.02, -0.31, -4.32]], "-1": [["S", 0.0, 2.15, -0.94], ["S", 1.75, -1.02, -1.43], ["S", -1.78, -1.03, -1.4], ["S", 1.75, 0.67, 1.75], ["S", -1.77, 0.68, 1.73], ["Sb", 1.88, 2.96, 0.82], ["Sb", -1.86, 2.98, 0.79], ["Sb", 1.89, 0.88, -3.07], ["Sb", -1.94, 0.87, -3.05], ["Sb", 3.71, -0.44, 0.17], ["Sb", -3.72, -0.42, 0.22], ["S", 1.86, -3.0, 1.27], ["S", -2.01, -3.02, 1.27], ["S", 3.84, 1.82, -0.83], ["S", -0.03, -0.17, -4.35], ["S", -3.87, 1.82, -0.83]], "-5": [["S", -0.07, 2.04, -1.21], ["S", -1.72, 0.58, 1.68], ["S", 1.69, -1.02, -1.49], ["S", 1.73, 0.61, 1.7], ["S", -1.88, -0.98, -1.45], ["Sb", -1.94, 1.15, -2.76], ["Sb", 3.65, -0.43, 0.21], ["Sb", 1.9, 1.06, -2.97], ["S", 1.85, -2.96, 1.17], ["Sb", -1.94, 2.97, 1.01], ["Sb", 1.88, 3.03, 1.15], ["Sb", -3.79, -0.56, 0.22], ["S", -2.19, -2.97, 1.02], ["S", -0.17, -0.16, -4.19], ["S", 3.8, 1.77, -0.94], ["S", -3.94, 1.82, -0.78]]}}}, "notes": {"on all the methods": ["Charges from +3 to −5 were calculated, in a supercell of 60 atoms whose images lie 11.2 Å apart. There, at one mean-value k-point, away from Γ, VASP relaxed 224 defect structures with PBEsol, and then, with r²SCAN+rVV10, the best at each charge that the defect held. A relaxation stops, often at its first step in the second functional, once it is predicted to gain under 4 meV more in the first or 8 meV in the second (16 after its first step), and that gain is counted. One that runs out of steps may have up to 50 meV left. The size correction (after Kumagai and Oba) uses a static permittivity of 11 to 126 by axis. Of the structures in PBEsol, 60 began from random distortions on the reported site, at charges of +2, +1, 0, −1, −2, −3 and −5, and eight of these came to no usable end. Where PBEsol left other forms near the best there, the lowest few were relaxed in r²SCAN+rVV10 too. Last, nine in PBEsol began from the best structure of a nearby charge. That stage, with its finds carried to nearby charges, lowered the first supercell's own state by 0.42 eV at −3 and 0.40 eV at −5. Since the first supercell's size can decide between close structures, six more of them, at charges of −3 and −5, were relaxed in r²SCAN+rVV10 in a larger one too. No clearly lower state came of that. Afterwards the best structure on the reported site was relaxed again in r²SCAN+rVV10 with another net moment: 3 μB at −4. Such starting structures were picked by the spins that a hybrid or a second code had found in a first pass, by close d orbitals, or by the next charge's new spin. That gave a lower state, in the first supercell by 0.59 eV at −4 (from 1 to 3 μB). Each of two sites of Sb had its own search through the charges. The numbers here are for the site Sb2, on which the defect costs least in r²SCAN+rVV10, to within 0.05 eV, at a charge of 0.", "The levels on the other site are only for information, and are from r²SCAN+rVV10's energies in the first supercell, counted from HSE06's valence-band top.", "Only the nearest neighbours are listed, so longer bonds may be left out.", "An element's sites are numbered in the order in which the structure lists them.", "Every value leaves out spin–orbit coupling, which in r²SCAN+rVV10 narrows the host's gap by 0.06 eV (4%).", "The host was relaxed with its symmetry kept. On a coarser k-mesh that both codes took, VASP's gap with the supercell's PAW files differs from our DFT code's in HSE06 by −0.042 eV (−2.3%), and in DD-RSH-CAM by −0.082 eV (−4.5%). The conduction-band bottom is set by our DFT code's gap, so depths below it from VASP's cells would change by as much against VASP's own.", "DD-RSH-CAM's share of exact exchange comes from the electronic permittivity in r²SCAN, and wasn't made self-consistent. Fitted to the screening in the random-phase approximation on r²SCAN's bands, its inverse range is 1.24 Å⁻¹.", "The search can still miss a lower structure. In 91 settled defects of a random sample, twelve further random starting structures at each charge that they held lowered the least energy at some Fermi level by over 0.1 eV in 11, in r²SCAN's first supercell. The median of those falls was 0.4 eV (17% of the gap), and the largest 1.9 eV. Counting unstable charges too, 27 of 424 states fell by over 0.1 eV. This record's values include no such further random structures.", "At a charge of −3 and −5, the stage with random starts replaced the search's earlier state, for a gain of under 0.5 eV. That earlier state may not have gone on to any larger supercell or hybrid, where it could be the lower. ", "To scale any error here, 0.1 eV is 5.5% of this crystal's gap in HSE06. The tests and other runs of ours that the methods' notes cite mostly used earlier builds of the programs."], "on r²SCAN+rVV10": ["Aligned by the mean electrostatic potential, HSE06's valence-band top lies 0.23 eV below r²SCAN+rVV10's, and its conduction-band bottom 0.15 eV above r²SCAN+rVV10's, whose gap is 1.45 eV with the supercell's settings. Unless it is said below, a deep level stays put while those edges move, so its depth changes by that edge's shift.", "With r²SCAN+rVV10, VASP also relaxed the states that are stable or nearly so in a larger supercell, of 120 atoms whose images lie 16.0 Å apart, and corrected them likewise. That changed their energies by −0.04 eV at +2, −0.05 eV at +1, −0.02 eV at 0, +0.02 eV at −1, +0.18 eV at −2, +0.37 eV at −3, +0.56 eV at −4 and +0.90 eV at −5. In that cell they and the perfect crystal were last relaxed with four k-points in place of one, which by itself changed their energies by up to 0.02 eV. The results include those changes, while the structures and the relaxation that follows a capture are the first cell's. Any other charge takes the change of the nearest one that was repeated. Counting from the valence-band top, the first cell alone gave (+2/0) at 0.13 eV; (0/−1) at 1.06 eV; (−1/−5) at 1.34 eV. A still larger cell might move (−1/−5) by up to as much again, either way.", "The level (−1/−5) takes more than one electron at once (negative U), and there the charge −2 lies 0.22 eV higher, −3 lies 0.07 eV higher and −4 lies 0.40 eV higher.", "At a charge of −1, with four unpaired electrons and 93% of the atoms' spin on one Fe, it has 5 S at 2.35 to 2.56 Å, where Sb had 5 S at 2.47 to 2.84 Å, and lies 0.5 Å off the site. At a charge of 0, with five unpaired electrons and 83% of the atoms' spin on one Fe, it has 5 S at 2.22 to 2.50 Å, where Sb had 5 S at 2.47 to 2.84 Å, and lies 0.6 Å off the site. At a charge of +1, with four unpaired electrons and 86% of the atoms' spin on one Fe, it has 5 S at 2.24 to 2.37 Å, where Sb had 5 S at 2.47 to 2.84 Å, and lies 0.6 Å off the site. At a charge of +2, with three unpaired electrons and 82% of the atoms' spin on one Fe, it has 5 S at 2.12 to 2.34 Å, where Sb had 5 S at 2.47 to 2.84 Å, and lies 0.6 Å off the site. At a charge of −5, with four unpaired electrons and 92% of the atoms' spin on one Fe, it has 5 S at 2.37 to 2.57 Å, where Sb had 5 S at 2.47 to 2.84 Å, and lies 0.5 Å off the site, and 2 Sb atoms have moved 1.1 Å off their sites.", "At a charge of −1 the defect can capture a hole from the valence-band top, which frees 1.10 eV. The atoms then move, by 3.1 amu^½ Å in mass-weighted distance, and give 0.32 eV to phonons, so the emission peaks at 0.78 eV. Of that relaxation, 0.14 eV is the correction for the cell's size, mostly for the ions' polarisation beyond it. The motion and its forces are only those within the cell. By the forces that set off that motion, the phonons' mean energy is 26 meV, and so the Huang–Rhys factor is 12. That makes the band 0.22 eV wide at half its height in the cold, and 0.32 eV at 300 K. The two states' parabolas cross 0.48 eV up, which is the classical barrier to capture without light. Any error in HSE06's gap passes into these energies. Stiff modes rule the phonons' mean energy, so the Huang–Rhys factor is a lower bound. This isn't the light of a transition within Fe's own d or f shells, which wasn't calculated. In our tests of an earlier version of this method in GaN, emission peaks were 0.15 to 0.9 eV too low, or 4 to 26% of its gap.", "At a charge of +3 at least one starting structure didn't settle, or moved atoms too far out for this cell, and is left out. Where Fe has a partly filled d or f shell, its levels are less sure, since r²SCAN misplaces such a shell. At a charge of +3 a state with four unpaired electrons lay lowest in PBEsol, but had some of its charge in a band. So the one that was kept, with no unpaired electrons, may be an excited state, and that charge more stable than it seems. That near the valence-band top, and at so high a charge, (+2/+1) may not lie in the gap at all, given the error of the correction for the cell's size. That near the conduction-band bottom, and at so high a charge, (−1/−5) may not lie in the gap at all, given the error of the correction for the cell's size. At a charge of −5 the correction for the cell's size is 0.2 eV. It takes the charge as a point, and hasn't been tested here at so high a charge, so what rests on that state is less sure than usual. The search stops at a charge of −5, though the defect may have room for more electrons. So a level may be missing, and the formation energy too high where the Fermi level is high.", "No formation energy is given at a charge of +3, where the spin that lay lowest in PBEsol had some of its charge in a band, so that the one that was kept may be an excited state.", "With the Fermi level less than 0.20 eV below the conduction-band bottom its energy is below zero, so it would form until it had pushed the Fermi level back.", "The level (+2/+1) lies inside r²SCAN's own valence band, and would leave the gap if it moved with that edge to HSE06's. The level (+1/0) lies inside r²SCAN's own valence band, and would leave the gap if it moved with that edge to HSE06's. The charge +1 is stable by only 0.01 eV, which is within this method's error, so it may not be stable at all.", "The chemical potentials rest on energies at 0 K in r²SCAN+rVV10, by our DFT code, of the elements, the host and any competing phases, each relaxed within its symmetry and searched for lower magnetic states in small cells. Those phases were picked from lists of known and predicted crystals by earlier calculations and learned potentials' estimates, so one may have been missed. Unmeasured cells that seem to be only the host with a little of the guest weren't counted."], "on HSE06": ["Our DFT code then relaxed the perfect cell and twelve of the defect's structures in HSE06, on the same lattice but without dispersion forces. The perfect cell's atoms moved by up to 0.03 Å, which gained 0.14 eV, and the defect's structures were given the same moves beforehand. The valence-band top and the gap of 1.84 eV are HSE06's by our DFT code for the crystal's own cell, whose atoms were relaxed likewise, but on a k-mesh and with its symmetry kept. That widened the gap by 0.01 eV.", "At each structure's end our DFT code searched for a lower electronic state, with the net spin free. The atoms were held in that search, so it can miss a state that is lower only once they have moved. At a charge of +3 it found a state 0.85 eV lower, with a net moment of 2.0 μB, which isn't counted, since a carrier is in a band or a wide orbital there, which gains too much by exchange with itself in so small a cell.", "At a charge of +1 the defect was also relaxed from this hybrid's state at a charge of 0, with a further hole put on another S nearby, which gave no clearly lower state with that hole trapped.", "With r²SCAN+rVV10, VASP also relaxed the states that are stable or nearly so in a larger supercell, of 120 atoms whose images lie 16.0 Å apart, and corrected them likewise. That changed their energies by −0.04 eV at +2, −0.05 eV at +1, −0.02 eV at 0, +0.02 eV at −1, +0.18 eV at −2, +0.37 eV at −3, +0.56 eV at −4 and +0.90 eV at −5. In that cell they and the perfect crystal were last relaxed with four k-points in place of one, which by itself changed their energies by up to 0.02 eV. HSE06 wasn't run in that cell, and its energies at those charges are given the same changes. A still larger cell might move a level by up to as much again, either way. Any other charge takes the change of the nearest one that was repeated.", "As the Fermi level rises through the gap, the defect's charge goes from 0 to −1, then −5. (0/−1) lies 0.62 eV above the valence-band top and 1.22 eV below the conduction-band bottom. (−1/−5) lies 1.60 eV above the valence-band top and 0.23 eV below the conduction-band bottom. It takes more than one electron at once (negative U), and there the charge −2 lies 0.28 eV higher, −3 lies 0.10 eV higher and −4 lies 0.48 eV higher. No positive state was found to be stable in the gap.", "Counting from the valence-band top, the study from r²SCAN+rVV10's energies, in HSE06's gap of 1.83 eV on r²SCAN's structure, has (+2/+1) at 0.12 eV; (+1/0) at 0.15 eV; (0/−1) at 1.10 eV; (−1/−5) at 1.56 eV.", "At a charge of −1, with four unpaired electrons and 90% of the atoms' spin on one Fe, it has 5 S at 2.40 to 2.59 Å, where Sb had 5 S at 2.43 to 2.83 Å, and lies 0.4 Å off the site. At a charge of 0, with five unpaired electrons and 78% of the atoms' spin on one Fe, it has 5 S at 2.23 to 2.50 Å, where Sb had 5 S at 2.43 to 2.83 Å, and lies 0.6 Å off the site. At a charge of −5, with four unpaired electrons and 89% of the atoms' spin on one Fe, it has 5 S at 2.42 to 2.59 Å, where Sb had 5 S at 2.43 to 2.83 Å, and lies 0.4 Å off the site, and 4 Sb atoms have moved 0.9 to 1.1 Å off their sites.", "In HSE06 some of the charge is in a band at a charge of +2 and +1, so those are left out.", "The defect's own relaxation in HSE06 gained 0.07 eV at +3, 0.02 eV at 0, 0.06 eV at −1, 0.06 eV at −2, 0.10 eV at −3, 0.09 eV at −4 and 0.15 eV at −5.", "The following capture's numbers are only for information, and aren't settled, since one of its two states isn't counted as stable. At a charge of −5 the defect can capture a hole from the valence-band top, which frees 1.12 eV. The atoms then move, by 28.8 amu^½ Å in mass-weighted distance, and give 0.56 eV to phonons, so the emission peaks at 0.56 eV. Any error in HSE06's gap passes into these energies. So this capture's relaxation may include a step from one well to another, which one pair of parabolas doesn't describe, and no phonon energy, Huang–Rhys factor, barrier or width is given. This capture is at the level (−4/−5), 1.12 eV above the valence-band top and 0.71 eV below the conduction-band bottom. That isn't among the levels above, since the state at a charge of −4 misses being stable by 0.48 eV where it comes nearest. In that state, with three unpaired electrons and 77% of the atoms' spin on one Fe, it has 6 S at 2.43 to 2.72 Å, where Sb had 5 S at 2.43 to 2.83 Å, and lies 0.3 Å off the site, and one S atom has moved 1.3 Å towards the defect's site.", "At a charge of +3 at least one starting structure didn't settle, or moved atoms too far out for this cell, and is left out. Where Fe has a partly filled d or f shell, its levels are less sure, since its starting structures and spins come from semilocal functionals, and a hybrid too can misplace such a shell. That near the conduction-band bottom, and at so high a charge, (−1/−5) may not lie in the gap at all, given the error of the correction for the cell's size. At a charge of −5 the correction for the cell's size is −0.7 eV. It takes the charge as a point, and hasn't been tested here at so high a charge, so what rests on that state is less sure than usual. The search stops at a charge of −5, though the defect may have room for more electrons. So a level may be missing where the Fermi level is high.", "The search can miss holes that are trapped on separate anions, and the hybrid was given a further start for them only where its notes say so, on one choice of atoms. So a state with several holes may lie lower than any here, by some tenths of an eV or more, which would move or add levels on the valence band's side."], "on DD-RSH-CAM": ["Our DFT code then relaxed the perfect cell and eleven of the defect's structures in DD-RSH-CAM, on the same lattice but without dispersion forces. The perfect cell's atoms moved by up to 0.03 Å, which gained 0.10 eV, and the defect's structures were given the same moves beforehand. The valence-band top and the gap of 1.81 eV are DD-RSH-CAM's by our DFT code for the crystal's own cell, whose atoms were relaxed likewise, but on a k-mesh and with its symmetry kept. That widened the gap by 0.01 eV. DD-RSH-CAM's share of exact exchange falls from 100% at short range to 9% at long range, which is the inverse of the crystal's electronic permittivity, and is half way between at 0.4 Å.", "At each structure's end our DFT code searched for a lower electronic state, with the net spin free. The atoms were held in that search, so it can miss a state that is lower only once they have moved. For the states that count it found none more than 0.03 eV lower.", "With r²SCAN+rVV10, VASP also relaxed the states that are stable or nearly so in a larger supercell, of 120 atoms whose images lie 16.0 Å apart, and corrected them likewise. That changed their energies by −0.04 eV at +2, −0.05 eV at +1, −0.02 eV at 0, +0.02 eV at −1, +0.18 eV at −2, +0.37 eV at −3, +0.56 eV at −4 and +0.90 eV at −5. In that cell they and the perfect crystal were last relaxed with four k-points in place of one, which by itself changed their energies by up to 0.02 eV. DD-RSH-CAM wasn't run in that cell, and its energies at those charges are given the same changes. A still larger cell might move a level by up to as much again, either way. Any other charge takes the change of the nearest one that was repeated.", "As the Fermi level rises through the gap, the defect's charge goes from 0 to −1, then −5. (0/−1) lies 0.63 eV above the valence-band top and 1.18 eV below the conduction-band bottom. (−1/−5) lies 1.60 eV above the valence-band top and 0.21 eV below the conduction-band bottom. It takes more than one electron at once (negative U), and there the charge −2 lies 0.27 eV higher, −3 lies 0.06 eV higher and −4 lies 0.48 eV higher. No positive state was found to be stable in the gap.", "Counting from the valence-band top, the study from r²SCAN+rVV10's energies, in HSE06's gap of 1.8 eV, has (+2/+1) at 0.12 eV; (+1/0) at 0.15 eV; (0/−1) at 1.10 eV; (−1/−5) at 1.56 eV. That puts (+2/+1) 1.70 eV, (+1/0) 1.68 eV, (0/−1) 0.72 eV and (−1/−5) 0.27 eV below HSE06's conduction-band bottom.", "At a charge of −1, with four unpaired electrons and 94% of the atoms' spin on one Fe, it has 5 S at 2.45 to 2.60 Å, where Sb had 5 S at 2.44 to 2.83 Å, and lies 0.3 Å off the site. At a charge of 0, with five unpaired electrons and 85% of the atoms' spin on one Fe, it has 5 S at 2.28 to 2.50 Å, where Sb had 5 S at 2.44 to 2.83 Å, and lies 0.6 Å off the site. At a charge of −5, with four unpaired electrons and 93% of the atoms' spin on one Fe, it has 5 S at 2.46 to 2.60 Å, where Sb had 5 S at 2.44 to 2.83 Å, and lies 0.4 Å off the site, and 2 Sb atoms have moved 1.1 Å off their sites.", "In DD-RSH-CAM some of the charge is in a band at a charge of +3, +2 and +1, so those are left out.", "The defect's own relaxation in DD-RSH-CAM gained 0.05 eV at 0, 0.11 eV at −1, 0.11 eV at −2, 0.14 eV at −3, 0.12 eV at −4 and 0.15 eV at −5.", "The following capture's numbers are only for information, and aren't settled, since one of its two states isn't counted as stable. At a charge of −5 the defect can capture a hole from the valence-band top, which frees 1.12 eV. The atoms then move, by 27.8 amu^½ Å in mass-weighted distance, and give 0.50 eV to phonons, so the emission peaks at 0.63 eV. Any error in DD-RSH-CAM's gap passes into these energies. So this capture's relaxation may include a step from one well to another, which one pair of parabolas doesn't describe, and no phonon energy, Huang–Rhys factor, barrier or width is given. This capture is at the level (−4/−5), 1.12 eV above the valence-band top and 0.69 eV below the conduction-band bottom. That isn't among the levels above, since the state at a charge of −4 misses being stable by 0.48 eV where it comes nearest. In that state, with three unpaired electrons and 78% of the atoms' spin on one Fe, it has 6 S at 2.46 to 2.70 Å, where Sb had 5 S at 2.44 to 2.83 Å, and lies 0.3 Å off the site, and one S atom has moved 1.3 Å towards the defect's site.", "At a charge of +3 at least one starting structure didn't settle, or moved atoms too far out for this cell, and is left out. Where Fe has a partly filled d or f shell, its levels are less sure, since its starting structures and spins come from semilocal functionals, and a hybrid too can misplace such a shell. That near the conduction-band bottom, and at so high a charge, (−1/−5) may not lie in the gap at all, given the error of the correction for the cell's size. At a charge of −5 the correction for the cell's size is −0.7 eV. It takes the charge as a point, and hasn't been tested here at so high a charge, so what rests on that state is less sure than usual. The search stops at a charge of −5, though the defect may have room for more electrons. So a level may be missing where the Fermi level is high.", "These further numbers aren't settled. A state at a charge of +3 isn't counted, since some of the charge is in a band. If it is counted, then by DD-RSH-CAM's own states, at +3, +2, +1, 0, −1, −2, −3, −4 and −5, (+3/0) lies 0.04 eV above the valence-band top. The energy of so spread a hole depends on the cell. At its one k-point, the perfect crystal's highest filled level lies 0.22 eV below the valence-band top, and the hole gains up to 0.15 eV by exchange with itself."]}, "run_times": ["HSE06 single point, with a search for lower states, in our DFT code (60 atoms): 202 s on 8 vCPUs (AMD EPYC).", "HSE06 relaxation, with a search for lower states, in our DFT code, 12 runs (60 atoms): 237 to 4,774 s each on 8 vCPUs (AMD EPYC).", "HSE06 band edges of the host in our DFT code, 2 runs (20 atoms): 37 to 92 s each on 16 vCPUs (AMD EPYC, Intel Xeon).", "HSE06 relaxation of the host's own cell in our DFT code (20 atoms): 162 s on 8 vCPUs (Intel Xeon).", "HSE06 relaxation, with a search for lower states, in our DFT code (60 atoms): 41 s on one H100.", "DD-RSH-CAM single point, with a search for lower states, in our DFT code (60 atoms): 705 s on 8 vCPUs (Intel Xeon).", "DD-RSH-CAM relaxation, with a search for lower states, in our DFT code, 11 runs (60 atoms): 328 to 11,792 s each on 8 vCPUs (AMD EPYC, Intel Xeon).", "DD-RSH-CAM band edges of the host in our DFT code, 2 runs (20 atoms): 164 to 165 s each on 16 vCPUs (Intel Xeon).", "DD-RSH-CAM relaxation of the host's own cell in our DFT code (20 atoms): 129 s on 8 vCPUs (AMD EPYC).", "DD-RSH-CAM relaxation, with a search for lower states, in our DFT code (60 atoms): 96 s on one H100.", "HSE06 single point, with a search for lower states, in our DFT code (60 atoms): 28 s on one H100.", "DD-RSH-CAM single point, with a search for lower states, in our DFT code (60 atoms): 48 s on one H100.", "HSE06 single point of a reference in our DFT code, 2 runs (1 to 2 atoms): 23 to 43 s each on 8 vCPUs (AMD EPYC).", "r²SCAN+rVV10 single point, with a search for lower states, in our DFT code, 6 runs (60 atoms): 45 to 409 s each on 8 vCPUs (AMD EPYC, Intel Xeon).", "r²SCAN+rVV10 single point of a reference in our DFT code, 2 runs (1 to 2 atoms): 4 s each on 8 vCPUs (AMD EPYC)."]}